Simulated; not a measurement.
{"formula": "RbCe(SO4)2·H2O", "space_group": "P2_1/c", "property": "electric field gradients and quadrupole couplings", "method": {"name": "r²SCAN+U (U = 1 eV on Ce)", "program": "dft", "known_error": "In our tests on 74 crystals, none a known magnet or with a U, 83 quadrupole couplings lay typically 10% from the measured ones, but small ones can be far off, and in four salts with nearly degenerate d orbitals Fe's Mössbauer splittings were mostly 1.6 to 3 times too large."}, "notes": ["The gradients are for atoms at rest. Vzz is the tensor's principal value of largest size. A coupling is the size of eQVzz/h, for the isotope's tabulated quadrupole moment Q (Stone, IAEA, INDC(NDS)-0833, 2021). A site's number counts its element's sites in the structure's order.", "Spin–orbit coupling is left out, which can move the gradients at and beside Ce. In our tests it moved some heavy elements' by next to nothing, and Bi's in Bi₂Se₃ by over half.", "The gradients are those of the magnetic state, whose order, uneven filling of the orbitals or slight distortion can give a site a gradient or an asymmetry that the structure's symmetry forbids. Where it makes a site's atoms differ, the largest is given. An NQR line leaves out the hyperfine field of that order, which would split it.", "Our tests had no ²H. Where water or a CH₃, NH₃ or NH₄ group turns, a measured coupling is an average, and can be far smaller.", "The remaining notes are on the crystal's structure and ground state.", "In our tests on UO₂, CeO₂ and CeF₃, the gap in r²SCAN+U was about 1 to 3 eV too narrow (against the measured gaps in Chen and Kaltsoyannis, J. Phys. Chem. C 126, 11426, 2022; Lukens et al., Chemical Science, 2023; and Itoh et al., Journal of Luminescence, 2009).", "r²SCAN+U can choose the wrong magnetic order, or give one to a crystal that really has none."], "caution": "The crystal's structure or ground state is in some doubt; see the notes after the results.", "values": {"sites": {"Rb": {"Vzz_1e21_V_per_m2": -4.3, "asymmetry": 0.41, "Vzz_axis": "at 23° to its shortest bond (to O)", "isotope": "87Rb", "quadrupole_coupling_size_MHz": 13.9, "highest_NQR_line_MHz": 7.13}, "Ce": {"Vzz_1e21_V_per_m2": null}, "H1": {"Vzz_1e21_V_per_m2": 3.62, "asymmetry": 0.12, "isotope": "2H", "quadrupole_coupling_size_MHz": 0.25, "highest_NQR_line_MHz": 0.195}, "H2": {"Vzz_1e21_V_per_m2": 3.83, "asymmetry": 0.12, "isotope": "2H", "quadrupole_coupling_size_MHz": 0.265, "highest_NQR_line_MHz": 0.206}, "S1": {"Vzz_1e21_V_per_m2": -0.38, "asymmetry": 0.63, "isotope": "33S", "quadrupole_coupling_size_MHz": 0.646, "highest_NQR_line_MHz": 0.344}, "S2": {"Vzz_1e21_V_per_m2": -0.61, "asymmetry": 0.34, "isotope": "33S", "quadrupole_coupling_size_MHz": 1.02, "highest_NQR_line_MHz": 0.521}, "O1": {"Vzz_1e21_V_per_m2": 12.9, "asymmetry": 0.13, "isotope": "17O", "quadrupole_coupling_size_MHz": 7.96, "highest_NQR_line_MHz": 2.38}, "O2": {"Vzz_1e21_V_per_m2": 13.4, "asymmetry": 0.05, "isotope": "17O", "quadrupole_coupling_size_MHz": 8.32, "highest_NQR_line_MHz": 2.49}, "O3": {"Vzz_1e21_V_per_m2": 13.7, "asymmetry": 0.06, "isotope": "17O", "quadrupole_coupling_size_MHz": 8.48, "highest_NQR_line_MHz": 2.54}, "O4": {"Vzz_1e21_V_per_m2": 12.9, "asymmetry": 0.17, "isotope": "17O", "quadrupole_coupling_size_MHz": 7.97, "highest_NQR_line_MHz": 2.38}, "O5": {"Vzz_1e21_V_per_m2": -14.1, "asymmetry": 0.78, "isotope": "17O", "quadrupole_coupling_size_MHz": 8.74, "highest_NQR_line_MHz": 2.4}, "O6": {"Vzz_1e21_V_per_m2": 12.8, "asymmetry": 0.12, "isotope": "17O", "quadrupole_coupling_size_MHz": 7.9, "highest_NQR_line_MHz": 2.36}, "O7": {"Vzz_1e21_V_per_m2": 13.4, "asymmetry": 0.05, "isotope": "17O", "quadrupole_coupling_size_MHz": 8.32, "highest_NQR_line_MHz": 2.5}, "O8": {"Vzz_1e21_V_per_m2": 13.1, "asymmetry": 0.27, "isotope": "17O", "quadrupole_coupling_size_MHz": 8.09, "highest_NQR_line_MHz": 2.39}, "O9": {"Vzz_1e21_V_per_m2": 12.7, "asymmetry": 0.17, "isotope": "17O", "quadrupole_coupling_size_MHz": 7.87, "highest_NQR_line_MHz": 2.35}}}, "structure": {"cell": {"a": 10.279, "b": 8.631, "c": 10.451, "beta": 118.59}, "sites": [["Rb", "4e", 0.2154, 0.1853, 0.189], ["Ce", "4e", 0.2658, 0.6595, 0.0343], ["H", "4e", 0.2761, 0.5178, 0.4232], ["H", "4e", 0.4023, 0.4951, 0.5825], ["S", "4e", 0.0516, 0.6318, 0.1769], ["S", "4e", 0.4792, 0.6862, 0.8905], ["O", "4e", 0.0546, 0.7447, 0.0709], ["O", "4e", 0.0692, 0.7112, 0.3089], ["O", "4e", 0.0918, 0.0496, 0.3897], ["O", "4e", 0.1779, 0.5239, 0.2141], ["O", "4e", 0.3051, 0.5415, 0.5248], ["O", "4e", 0.3317, 0.6107, 0.8305], ["O", "4e", 0.4084, 0.0795, 0.6086], ["O", "4e", 0.4684, 0.68, 0.2963], ["O", "4e", 0.4807, 0.2389, 0.4609]], "relaxed_in": "r²SCAN+U (U = 1 eV on Ce)", "starting_structure": "a measured one from the Crystallography Open Database"}, "ground_state": {"method": "r²SCAN+U", "program": "dft", "energy_above_hull_meV_per_atom": 0, "magnetic_order": "ferromagnetic", "kind_of_order_is_decided_in_this_method": false}, "notes_on_the_results": {"notes": ["In 10²¹ V/m², Vzz comes out as −7.66 (asymmetry 0.08) at Ce. That isn't given as a value, since the f shell may be partly filled, and this calculation can't be relied on for which of its orbitals are filled.", "The remaining notes are on the crystal's structure and ground state.", "The magnetic order is undecided, since the lowest states are too close to rank with confidence.", "The electrons with a U may settle in several states, and this is the lowest that a search found in this cell."]}, "run_times": {"this_property": ["r²SCAN+U single point with electric field gradients (60 atoms, 60 k-points, spin-polarised): 4.0 min on 16 vCPUs (AMD EPYC)."]}}